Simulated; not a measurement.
{"formula": "Mg2WO5", "space_group": "Cmcm", "property": "relaxed structure and formation energy", "method": {"name": "r²SCAN", "program": "dft", "known_error": "On oxides and halides in our tests, it missed measured formation enthalpies by 0.07 eV per atom and volumes by 1% on average. Its competing phases and elements may have used one too. Put on one zero, their energies agreed within 0.13 meV per atom in nine of ten, but about one magnetic run in fifty ended in another state."}, "notes": ["A learned potential took the relaxation's first steps, and DFT finished it. No distortion of lower symmetry was looked for, except any that an order of spins or orbitals brings, so the crystal may be unstable against one.", "The values with spin–orbit coupling rest on a further run, with no atom moved. All the others leave it out.", "The hull is built from a list of measured and predicted phases of these elements, in the same method. Most of those were relaxed by a learned potential and then loosely by DFT, which in a few left the potential's cell as it was.", "In our tests the cohesive energies of 22 transition metals missed by 0.4 eV per atom on average, and a compound carries its elements' errors in proportion.", "A label such as O1 counts that element's sites, in the structure's order.", "The formation energy is relative to hcp Mg, bcc W and O₂ molecules.", "Our list of phases has no other structure of this formula, so none was compared.", "The gap in r²SCAN is typically 20 to 30% too narrow, by our tests."], "values": {"formation_energy_eV_per_atom": -2.66, "energy_above_hull_meV_per_atom": 74, "cohesive_energy_eV_per_atom": 5.86, "band_gap_eV": 2.85, "gap_is_direct": false, "least_direct_gap_eV": 3.2, "density_g_per_cm3": 5.42, "volume_Å3_per_atom": 11.97, "magnetic_order": "none", "formation_energy_with_spin_orbit_eV_per_atom": -2.654, "band_gap_with_spin_orbit_eV": 2.82, "least_direct_gap_with_spin_orbit_eV": 3.16, "dimensions_of_bonding": 3, "is_polar": false, "nearest_neighbours_Å": {"W–O": 1.84, "Mg–O": 2.0}, "neighbours": {"Mg": "6 O at 2.00 to 2.39 Å", "W": "6 O (2 at 1.84, 2 at 1.94 and 2 at 1.98 Å) [WO₆ octahedron, angles 83 to 103°]", "O1": "2 W at 1.94 Å (157° apart) and 2 Mg at 2.39 Å", "O2": "1 W at 1.84 Å and 2 Mg at 2.00 and 2.07 Å", "O3": "1 W at 1.98 Å and 3 Mg (2 at 2.02 and 1 at 2.19 Å)"}, "shortest_distances_of_other_pairs_Å": {"Mg–Mg": 3.09, "Mg–W": 3.1, "W–W": 3.8}, "lowest_mixture_of_other_formulas": [{"formula": "MgWO4", "space_group": "P2/c", "share_of_atoms": 0.75, "formation_energy_eV_per_atom": -2.655, "structure_is_from": "the Materials Project"}, {"formula": "MgO", "space_group": "Fm-3m", "share_of_atoms": 0.25, "formation_energy_eV_per_atom": -2.973, "structure_is_from": "the Materials Project"}], "energy_above_that_mixture_meV_per_atom": 74}, "measured": ["Measured on Mg2WO5 (monoclinic): density 5.6 g/cm³."], "structure": {"cell": {"a": 3.804, "b": 10.061, "c": 10.006}, "sites": [["Mg", "8f", 0, 0.1426, 0.0576], ["W", "4c", 0, 0.8223, 0.25], ["O", "4c", 0, 0.2838, 0.25], ["O", "8f", 0, 0.0446, 0.6243], ["O", "8f", 0, 0.2995, 0.5947]], "relaxed_in": "r²SCAN", "before_relaxation": {"source": "a calculated one from the Alexandria database", "space_group": "Cmcm", "cell": {"a": 3.856, "b": 10.246, "c": 10.194}, "sites": [["Mg", "8f", 0, 0.1415, 0.0565], ["W", "4c", 0, 0.8238, 0.25], ["O", "4c", 0, 0.2872, 0.25], ["O", "8f", 0, 0.0437, 0.6227], ["O", "8f", 0, 0.2988, 0.596]]}}, "notes_on_the_results": {"notes": ["Through its 6 O, Mg shares edges with 3 Mg and 3 W, and corners with 3 Mg (Mg–O–Mg 107 to 140°) and 1 W. Through its 6 O, W shares edges with 6 Mg, and corners with 2 Mg and 2 W (W–O–W 157°).", "The relaxed crystal is itself among the listed phases, one from Alexandria.", "No moments survive from a start with parallel spins.", "The band gap is indirect, from Γ to the zone-boundary point k = (0, 1, 0). The least direct gap lies at Γ. Here k is in the reciprocal axes of the conventional cell."]}, "run_times": {"relaxation_and_ground_state": ["r²SCAN single point, 3 runs (16 atoms): from 7 s (30 k-points) to 11 s (192 k-points) on 4 vCPUs (AMD EPYC), summing to 28 s.", "r²SCAN relaxation (16 atoms, 48 k-points, 6 steps): 12 s on 4 vCPUs (AMD EPYC).", "r²SCAN single point with band energies (16 atoms, 48 k-points, bands at 82 k-points): 6 s on 16 vCPUs (AMD EPYC).", "r²SCAN single point with band energies (16 atoms, 48 k-points, bands at 8 k-points): 8 s on 4 vCPUs (AMD EPYC).", "r²SCAN+SOC single point with band energies (16 atoms, 30 k-points, bands at 12 k-points): 11 s on 16 vCPUs (Intel Xeon).", "Together these used 7.7 vCPU-minutes."]}}